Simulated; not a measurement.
{"film": "amorphous ZrSiO₄", "gas": "H₂", "method": "Plane-wave PAW DFT in VASP 6.6.1, at Γ, in fixed periodic cells with one neutral molecule or atom of the gas. The learned potential PET-MAD-S 1.6, with D3, proposed the sites and paths, and chose the optimiser's steps. Any structure here was then relaxed on r²SCAN+rVV10's own forces, with a cutoff of 400 eV and VASP's standard PAW datasets for most non-metals. Those settings also gave the vibrations, and leave multiple bonds such as N₂'s about 1% too long. Energies are single points at those structures, with more accurate datasets and a cutoff of 600 eV, in r²SCAN+rVV10, rev-vdW-DF2, PBE0-D3(BJ) and r²SCAN. The last lacks long-range dispersion, and any of them may prefer another site or path than the first's. Spin is assumed to be absent. Energies have no zero-point or thermal term, unless they say so.", "cells": "The film is modelled by 6 periodic cells, with no surface, which were chosen from 8 for a low energy, a wide gap and few dangling bonds. First the learned potential PET-MAD-S 1.6 quenched them from the melt at a median of about 70 K/ps, with springs to keep hot anions from pairing. r²SCAN, in an earlier build of our DFT code, then aged each by keeping whichever of over 100 local disturbances lowered it, and r²SCAN+rVV10 relaxed it to zero stress. This case tried 5 of them, with their atoms relaxed again in VASP.", "check_against_measurements": "This case has no verdict of its own. r²SCAN+rVV10's medians, with zero-point energy, were compared with measurements by marks that were set beforehand. Plain, melt-quenched amorphous SiO₂ passes, against silica glass. For He, Ne, H₂, O₂, Ar and N₂ the barriers to diffusion are off by 0.11 eV (14%) on average, and the permeabilities, at 200 to 1,000 °C, by a factor of 5. With Kr too, the permeabilities' activation energies are off by 0.16 eV (19%). Ar's barriers are too high, and O₂'s and N₂'s too low. SiO₂ of ordinary density that was built by bond switching is too open: its permeabilities are about 30 times too high, and their activation energies just miss their mark of 25%. A looser set of four barriers to diffusion, whose real films may differ from these cells, is off by 44%, and misses its mark of 35%. He's in amorphous ZrSiO₄ is within 1%, and water's is too low by under 10% in SiO₂ and by about a quarter in porous SiCOH, but H₂'s in hydrogenated carbon is six times too high. Against membranes that probably have pores or defects, with no mark, the activation energies of He and H₂ in SiC:H are six to eight times too high, and in the most methylated SiCOH, He's is about 20% too high and CO₂'s a third of the measured one. So a deposited film may pass a gas far more easily than these cells do.", "known_errors": "These are of the barrier to permeation in r²SCAN+rVV10, with percentages of the values' mean size. A case's cells scatter by 0.42 eV (37%) on average, as a standard deviation, so a median of five is itself rough. In cells of 22 films, nearly all of light elements, eight k-points or single points in a second code (our DFT code) each moved it by under 0.01 eV (under 1%) on average. Relaxing at the final settings moved it by 0.02 eV (1%), mostly through one cell that fell by a fifth. In the learned potential, eight copies of the cell with one molecule lowered it by 0.04 eV (3%) on average, and by up to 0.12 eV, in the 20 that converged. A harder search from another seed gave the same value, to 0.03 eV, in 24 of 28 cells, a lower one in two, a higher one in one, and no path in one. ", "film_alone": {"atoms_in_a_cell": {"O": 72, "Si": 18, "Zr": 18}, "density_g_per_cm3": 3.84, "median_gap_at_Γ_eV": {"r²SCAN+rVV10": 4.34, "rev-vdW-DF2": 3.85, "PBE0-D3(BJ)": 6.26, "r²SCAN": 4.35}}, "definitions": "A cell's path is the lowest that was found on which the gas can go on without end, in any one direction, through the periodic film. A window is a narrow place between two voids, and a top is a maximum of the energy along a path. The barrier to permeation is the highest top's energy minus the free gas's, and is negative where the whole path lies below that. The barrier to diffusion is that top's energy minus the cell's lowest site's, for a gas that has come to equilibrium among the sites. The gas has to stay whole, with no new covalent bond, though it may bind to a metal's ion, and H₂O, NH₃, HF and H₂ to any cation. Nothing here includes pinholes, cracks, grain boundaries, pores wider than a cell or transport after a reaction, any of which can carry far more in a real film. The potential searched the windows, dropping any hop in which the gas reacts, and it alone shows that a path joins up. DFT converged those of its tops that could be the highest, and their rivals, and then relaxed to both sides of the highest. A ring is a loop of the film's bonds at that top. The gas is followed in straight lines from the top to the minima on both sides, and may cross the smallest ring well before or after the top, which counts only if that ring is still whole. A larger ring is also named if one was found around the gas at the top. A top's lowest vibration is taken for the one along the path, and is left out. The gas's vibrations are harmonic, with the film held. One whose force constant is negative or under 0.05 eV/Å² is listed as soft, and is raised to that wherever it's used. The film's strain energy is that of its atoms as they stand, with the gas taken away, minus the relaxed film's. Two of the film's atoms count as bonded up to 0.33 Å beyond their covalent radii's sum, but not a metal to a metal, Si or Ge, nor two cations that only share an edge. A bond is listed as broken or made only if their distance also changes by more than 0.5 Å.", "cells_with_a_value": 5, "median_barrier_to_permeation_eV": {"r²SCAN+rVV10": 0.93, "rev-vdW-DF2": 0.96, "PBE0-D3(BJ)": 0.83, "r²SCAN": 1.03}, "methods_with_dispersion_agree_on_that": {"on_the_sign": true, "spread_eV": 0.13, "as_a_percent_of_r²SCAN+rVV10's": 14}, "median_barrier_to_diffusion_eV": {"r²SCAN+rVV10": 1.07, "rev-vdW-DF2": 1.09, "PBE0-D3(BJ)": 0.99, "r²SCAN": 1.06}, "r²SCAN+rVV10's_medians_with_the_gas's_zero-point_energy_eV": {"permeation": 1.1, "diffusion": 1.16}, "rough_permeability": {"about": "By transition-state theory at each cell's highest top alone: (kT/h) × (q_top/q_gas) × exp(−E/kT) × L²/(3V) ÷ RT. E is the barrier to permeation with no zero-point energy, L the path's repeat and V the cell's volume. q_top is the partition function of the gas's vibrations there, less the lowest, and q_gas the free ideal gas's in a unit volume, both from the bottoms of their wells. Every method takes r²SCAN+rVV10's vibrations. For a dilute gas, the flux through a film is this times the difference in pressure, divided by the thickness. It leaves out other paths and tops, tunnelling, the film's own motion and any change in the film on heating. It's therefore uncertain by a power of ten at best, and by many where the barrier is high, the film is cold or the cells differ.", "median_log10_of_mol_per_m_s_Pa": {"25 °C": {"r²SCAN+rVV10": -30.9, "rev-vdW-DF2": -32.1, "PBE0-D3(BJ)": -29.9, "r²SCAN": -33.2}, "200 °C": {"r²SCAN+rVV10": -24.3, "rev-vdW-DF2": -25.2, "PBE0-D3(BJ)": -23.7, "r²SCAN": -25.7}, "400 °C": {"r²SCAN+rVV10": -20.9, "rev-vdW-DF2": -21.6, "PBE0-D3(BJ)": -20.6, "r²SCAN": -21.9}, "900 °C": {"r²SCAN+rVV10": -17.7, "rev-vdW-DF2": -18.0, "PBE0-D3(BJ)": -17.3, "r²SCAN": -18.2}}, "r²SCAN+rVV10's_in_each_cell": {"25 °C": [-29.9, -31.7, -37.4, -30.9, -26.6], "200 °C": [-23.9, -25.0, -28.3, -24.3, -21.7], "400 °C": [-20.9, -21.6, -23.7, -20.9, -19.2], "900 °C": [-17.7, -18.2, -18.9, -17.5, -16.6]}}, "by_cell": {"cell 1": {"search": "The potential tried 74 windows and relaxed 49 hops among 31 sites, in 34,997 force calls. The path repeats after 11.1 Å. DFT was run at 3 of its 3 tops, and at 3 of rival paths.", "highest_top": {"energy_above_the_free_gas_eV": {"r²SCAN+rVV10": 0.83, "rev-vdW-DF2": 0.9, "PBE0-D3(BJ)": 0.73, "r²SCAN": 0.94}, "r²SCAN+rVV10": {"it_is": "a converged saddle", "zero-point_energy_above_the_free_gas's_eV": 0.18, "gas's_wavenumbers_per_cm": [580, 670, 760, 960, 4300], "gas's_bonds_Å": [0.746], "nearest_contacts_Å": "H···O 2.12, H···O 2.15, H···O 2.26, H···O 2.28, H···Zr 2.36, H···Si 2.51", "gas's_Bader_charge": 0.01, "from_its_centre_to_the_untouched_film's_nearest_atom_Å": 1.96, "film's_largest_move_Å": "O 0.31", "film's_strain_energy_eV": 0.34, "film's_bonds_changed": "none", "gas's_atoms_from_its_centre_Å": "H 0.33 -0.09 -0.15; H -0.33 0.09 0.15", "film's_atoms_within_4_Å_of_that_centre": "O 1.52 1.56 0.53; O -1.74 -1.20 -0.76; O 0.37 -2.00 1.07; O -0.66 1.91 -1.19; Zr 1.25 -0.19 2.01; Si -0.94 -2.34 0.08; Si 0.66 2.48 -0.51; O -0.46 0.37 2.85; Si -1.32 1.86 -2.68; O -0.44 -3.33 -1.13; O 3.17 -0.56 1.56; O -2.01 -2.72 1.24; O 0.28 3.65 0.60; Zr -2.47 -1.19 -2.60; O -2.47 0.79 -2.75; O 2.15 -2.26 -2.15; O 1.65 3.07 -1.59; O -0.73 -1.29 -3.60"}}, "barrier_to_diffusion_eV": {"r²SCAN+rVV10": 0.92, "rev-vdW-DF2": 0.95, "PBE0-D3(BJ)": 0.84, "r²SCAN": 0.91}, "the_step_across_that_top_in_r²SCAN+rVV10": {"gas's_move_Å": 4.9, "film's_largest_move_Å": 0.1, "smallest_ring_found_that_the_gas_passes_through": "Zr₂Si₃O₅", "top_above_the_minima_on_its_two_sides,_at_the_relaxations'_settings_eV": [0.92, 0.85]}}, "cell 2": {"search": "The potential tried 71 windows and relaxed 23 hops among 28 sites, in 22,892 force calls. The path repeats after 11.6 Å. DFT was run at 4 of its 7 tops, and at 5 of rival paths.", "highest_top": {"energy_above_the_free_gas_eV": {"r²SCAN+rVV10": 0.93, "rev-vdW-DF2": 0.96, "PBE0-D3(BJ)": 0.83, "r²SCAN": 1.03}, "r²SCAN+rVV10": {"it_is": "a converged saddle", "zero-point_energy_above_the_free_gas's_eV": 0.19, "gas's_wavenumbers_per_cm": [400, 710, 990, 1150, 4160], "gas's_bonds_Å": [0.755], "nearest_contacts_Å": "H···O 1.92, H···O 1.95, H···Zr 2.17, H···O 2.23, H···O 2.25, H···Zr 2.67", "gas's_Bader_charge": 0.0, "from_its_centre_to_the_untouched_film's_nearest_atom_Å": 1.37, "film's_largest_move_Å": "O 0.92", "film's_strain_energy_eV": 0.55, "film's_bonds_changed": {"broken": {"Zr–O": 1}}, "gas's_atoms_from_its_centre_Å": "H -0.38 0.03 -0.03; H 0.38 -0.03 0.03", "film's_atoms_within_4_Å_of_that_centre": "Zr 0.12 2.04 -0.67; O -2.10 -0.17 0.80; O 0.18 -2.25 0.08; O 2.02 1.03 0.02; O -1.35 1.28 -1.63; Zr -1.51 -1.78 1.57; O 0.49 -1.41 2.47; O -1.62 2.43 0.58; O 1.48 1.30 -2.29; Si 2.78 0.81 -1.41; Zr -3.04 1.04 -0.57; O 0.90 3.11 1.18; Zr 2.42 1.80 1.90; O 3.05 -0.74 -1.72; Si 0.23 -3.48 -0.98; O 1.28 0.99 3.25; Zr 1.53 -3.12 1.64; Si 0.79 -0.45 3.76; O -3.62 -0.74 -1.33"}}, "barrier_to_diffusion_eV": {"r²SCAN+rVV10": 1.07, "rev-vdW-DF2": 1.09, "PBE0-D3(BJ)": 0.99, "r²SCAN": 1.06}, "the_step_across_that_top_in_r²SCAN+rVV10": {"gas's_move_Å": 4.3, "film's_largest_move_Å": 1.1, "smallest_ring_found_that_the_gas_passes_through": "Zr₄SiO₅", "larger_ring_found_around_the_gas_at_the_top": "Zr₅Si₂O₇", "top_above_the_minima_on_its_two_sides,_at_the_relaxations'_settings_eV": [1.08, 0.29]}}, "cell 3": {"search": "The potential tried 74 windows and relaxed 53 hops among 34 sites, in 41,337 force calls. The path repeats after 19.7 Å. DFT was run at 3 of its 16 tops, and at 7 of rival paths.", "highest_top": {"energy_above_the_free_gas_eV": {"r²SCAN+rVV10": 1.35, "rev-vdW-DF2": 1.53, "PBE0-D3(BJ)": 1.06, "r²SCAN": 1.41}, "r²SCAN+rVV10": {"it_is": "a converged saddle", "zero-point_energy_above_the_free_gas's_eV": 0.14, "gas's_wavenumbers_per_cm": [340, 510, 620, 830, 4290], "gas's_bonds_Å": [0.746], "nearest_contacts_Å": "H···O 1.94, H···O 2.08, H···O 2.29, H···O 2.46, H···Si 2.46, H···O 2.49", "gas's_Bader_charge": -0.03, "from_its_centre_to_the_untouched_film's_nearest_atom_Å": 1.27, "film's_largest_move_Å": "O 1.32", "film's_strain_energy_eV": 1.0, "part_of_that_which_stays_once_the_film_is_relaxed_without_the_gas_eV": 0.43, "film's_bonds_changed": {"broken": {"Zr–O": 5}, "made": {"Zr–O": 2}}, "gas's_atoms_from_its_centre_Å": "H -0.17 0.19 -0.28; H 0.17 -0.18 0.28", "film's_atoms_within_4_Å_of_that_centre": "O 0.16 -0.89 2.08; O -0.16 1.84 -1.54; O -2.24 -0.38 0.98; O 2.11 -1.39 0.19; O 1.21 -0.46 -2.20; Si 0.17 0.72 -2.65; Si -1.40 -0.63 2.35; Zr 0.58 2.75 0.05; O 1.03 2.01 1.82; Zr -2.53 -0.68 -1.29; Si 2.36 -1.25 -1.39; O 2.34 2.01 -0.61; O -1.26 -0.03 -2.94; Zr 1.33 -2.40 1.71; O -1.31 2.79 1.03; O -1.85 -2.55 -0.99; O -3.07 1.20 -0.90; O -1.45 0.89 3.04; O 0.01 -3.41 0.74; Zr -2.96 1.64 0.97; Si -1.09 -3.80 -0.34"}}, "barrier_to_diffusion_eV": {"r²SCAN+rVV10": 1.41, "rev-vdW-DF2": 1.51, "PBE0-D3(BJ)": 1.21, "r²SCAN": 1.36}, "the_step_across_that_top_in_r²SCAN+rVV10": {"gas's_move_Å": 2.5, "film's_largest_move_Å": 0.5, "smallest_ring_found_that_the_gas_passes_through": "Zr₂Si₃O₅", "larger_ring_found_around_the_gas_at_the_top": "Zr₃Si₃O₆", "top_above_the_minima_on_its_two_sides,_at_the_relaxations'_settings_eV": [0.52, 0.35]}}, "cell 4": {"search": "The potential tried 74 windows and relaxed 59 hops among 41 sites, in 40,880 force calls. The path repeats after 15.9 Å. DFT was run at 7 of its 17 tops, and at 7 of rival paths.", "highest_top": {"energy_above_the_free_gas_eV": {"r²SCAN+rVV10": 0.93, "rev-vdW-DF2": 1.02, "PBE0-D3(BJ)": 0.88, "r²SCAN": 1.07}, "r²SCAN+rVV10": {"it_is": "a converged saddle", "zero-point_energy_above_the_free_gas's_eV": 0.16, "gas's_wavenumbers_per_cm": [260, 610, 800, 880, 4460], "gas's_bonds_Å": [0.736], "nearest_contacts_Å": "H···O 1.98, H···O 2.01, H···O 2.18, H···O 2.21, H···O 2.43, H···Si 2.52", "gas's_Bader_charge": -0.02, "from_its_centre_to_the_untouched_film's_nearest_atom_Å": 1.6, "film's_largest_move_Å": "O 1.06", "film's_strain_energy_eV": 0.26, "part_of_that_which_stays_once_the_film_is_relaxed_without_the_gas_eV": 0.05, "film's_bonds_changed": {"broken": {"Zr–O": 3}, "made": {"Zr–O": 2}}, "gas's_atoms_from_its_centre_Å": "H -0.21 0.25 0.17; H 0.21 -0.25 -0.17", "film's_atoms_within_4_Å_of_that_centre": "O 0.16 -0.92 -2.03; O -0.19 -0.11 2.31; O -0.60 2.19 0.51; O -0.20 -2.32 0.51; O 0.81 1.62 -1.60; Si -0.80 -1.56 1.82; Zr 1.49 2.32 0.40; Si 0.74 0.42 -2.71; O 2.74 0.73 0.30; Zr 0.13 -2.86 -1.70; O 2.44 -1.62 1.64; Zr -0.94 2.00 2.56; Zr -0.99 3.01 -1.38; O -2.39 -1.63 1.90; Si 3.28 -0.23 1.49; O -3.78 0.02 -0.05; O 1.14 2.63 2.51; O 0.11 -2.45 2.94; Zr 1.36 -3.45 1.49"}}, "barrier_to_diffusion_eV": {"r²SCAN+rVV10": 1.07, "rev-vdW-DF2": 1.15, "PBE0-D3(BJ)": 1.04, "r²SCAN": 1.09}, "the_step_across_that_top_in_r²SCAN+rVV10": {"gas's_move_Å": 2.6, "film's_largest_move_Å": 0.4, "smallest_ring_found_that_the_gas_passes_through": "Zr₃Si₂O₅", "top_above_the_minima_on_its_two_sides,_at_the_relaxations'_settings_eV": [0.8, 0.27]}}, "cell 5": {"search": "The potential tried 74 windows and relaxed 34 hops among 29 sites, in 26,782 force calls. The path repeats after 11.8 Å. DFT was run at 1 of its 5 tops, and at 2 of rival paths.", "highest_top": {"energy_above_the_free_gas_eV": {"r²SCAN+rVV10": 0.67, "rev-vdW-DF2": 0.74, "PBE0-D3(BJ)": 0.62, "r²SCAN": 0.78}, "r²SCAN+rVV10": {"it_is": "a converged saddle", "zero-point_energy_above_the_free_gas's_eV": 0.15, "gas's_wavenumbers_per_cm": [330, 530, 660, 880, 4440], "gas's_bonds_Å": [0.739], "nearest_contacts_Å": "H···O 2.17, H···O 2.18, H···O 2.19, H···O 2.23, H···Si 2.55, H···Si 2.71", "gas's_Bader_charge": 0.0, "from_its_centre_to_the_untouched_film's_nearest_atom_Å": 2.04, "film's_largest_move_Å": "O 0.29", "film's_strain_energy_eV": 0.22, "film's_bonds_changed": "none", "gas's_atoms_from_its_centre_Å": "H 0.05 0.28 0.24; H -0.05 -0.28 -0.24", "film's_atoms_within_4_Å_of_that_centre": "O -1.02 -0.48 2.00; O 0.53 0.55 -2.17; O 0.55 -2.30 0.48; O 0.29 2.40 -0.15; Si 0.08 -1.67 1.89; Si 0.34 2.12 -1.72; Si 1.84 -0.32 -2.55; O 2.84 -0.59 -1.31; O -0.88 -1.88 -2.48; O -3.01 -0.50 -1.44; O 1.35 -1.33 2.84; O 1.60 1.99 2.61; O -0.99 2.63 -2.52; Zr 1.05 3.45 1.37; Zr -2.71 -0.17 2.91"}}, "barrier_to_diffusion_eV": {"r²SCAN+rVV10": 0.76, "rev-vdW-DF2": 0.75, "PBE0-D3(BJ)": 0.73, "r²SCAN": 0.76}, "the_step_across_that_top_in_r²SCAN+rVV10": {"gas's_move_Å": 5.0, "film's_largest_move_Å": 0.1, "smallest_ring_found_that_the_gas_passes_through": "Zr₅Si₄O₉", "top_above_the_minima_on_its_two_sides,_at_the_relaxations'_settings_eV": [0.66, 0.76]}}}, "run_times": ["r²SCAN+rVV10 relaxation and vibrations of the free gas, in VASP (2 atoms): 198 s on 16 vCPUs (AMD EPYC).", "single points in r²SCAN+rVV10, then rev-vdW-DF2, then r²SCAN, then PBE0-D3(BJ), in VASP, 16 runs (2 to 110 atoms): 162 to 3,553 s each on 16 vCPUs (AMD EPYC, Intel Xeon).", "r²SCAN+rVV10 relaxation of the film alone, in VASP, 8 runs (108 atoms): 250 to 868 s each on 16 vCPUs (AMD EPYC, Intel Xeon).", "the search for sites and paths with the learned potential PET-MAD-S 1.6, 5 runs (110 atoms): 2,767 to 5,408 s each on 16 vCPUs (AMD EPYC, Intel Xeon).", "r²SCAN+rVV10 relaxation of the gas at a site, in VASP, 20 runs (110 atoms): 212 to 631 s each on 16 vCPUs (AMD EPYC, Intel Xeon).", "r²SCAN+rVV10 search for the saddle at a top, in VASP, 42 runs (110 atoms): 348 to 2,987 s each on 16 vCPUs (AMD EPYC, Intel Xeon).", "r²SCAN+rVV10 relaxations from both sides of the highest top, in VASP, 5 runs (110 atoms): 1,355 to 2,358 s each on 16 vCPUs (AMD EPYC, Intel Xeon).", "single points in r²SCAN+rVV10, in VASP, 10 runs (108 atoms): 301 to 562 s each on 16 vCPUs (AMD EPYC, Intel Xeon).", "r²SCAN+rVV10 vibrations of the gas in the held film, in VASP, 10 runs (110 atoms): 618 to 1,240 s each on 16 vCPUs (AMD EPYC, Intel Xeon)."]}